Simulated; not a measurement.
{"formula": "Pd2AuZn6", "space_group": "P-62m", "property": "relaxed structure and formation energy", "method": {"name": "r²SCAN", "program": "dft", "known_error": "On alloys and other crystals with few anions or none in our tests, it missed measured formation enthalpies by 0.05 eV per atom and volumes by 1.5% on average. Its competing phases and elements may have used any of our builds. Put on one zero, their energies agreed within 0.13 meV per atom in nine of ten, but about one magnetic run in fifty ended in another state."}, "notes": ["A learned potential took the relaxation's first steps, and DFT finished it. No distortion of lower symmetry was looked for, except any that an order of spins or orbitals brings, so the crystal may be unstable against one.", "The values with spin–orbit coupling rest on a further run, with no atom moved. All the others leave it out.", "The hull is built from a list of measured and predicted phases of these elements, in the same method. Most of those were relaxed by a learned potential and then loosely by DFT, which in a few left the potential's cell as it was.", "In our tests the cohesive energies of 22 transition metals missed by 0.4 eV per atom on average, and a compound carries its elements' errors in proportion.", "The states at the Fermi level are averaged over about 0.1 eV.", "A label such as Zn1 counts that element's sites, in the structure's order.", "The formation energy is relative to fcc Pd (ferromagnetic in r²SCAN, unlike the real metal; the moments lower that metal by about 10 meV per Pd atom), fcc Au and hcp Zn.", "Our list of phases has no other structure of this formula, so none was compared."], "structure": {"cell": {"a": 7.383, "c": 2.801}, "sites": [["Pd", "2c", "1/3", "2/3", 0], ["Au", "1b", 0, 0, 0.5], ["Zn", "3f", 0.3073, 0, 0], ["Zn", "3g", 0.625, 0, 0.5]], "relaxed_in": "r²SCAN", "before_relaxation": {"source": "a calculated one from the Alexandria database", "space_group": "P-62m", "cell": {"a": 7.486, "c": 2.836}, "sites": [["Pd", "2c", "1/3", "2/3", 0], ["Au", "1b", 0, 0, 0.5], ["Zn", "3f", 0.3072, 0, 0], ["Zn", "3g", 0.6231, 0, 0.5]]}}, "values": {"formation_energy_eV_per_atom": -0.298, "energy_above_hull_meV_per_atom": 70, "cohesive_energy_eV_per_atom": 2.57, "band_gap_eV": 0.0, "states_at_fermi_level_per_eV_per_atom": 0.28, "unenhanced_sommerfeld_coefficient_mJ_per_K2_per_mol_of_atoms": 0.67, "density_g_per_cm3": 10.07, "volume_Å3_per_atom": 14.69, "magnetic_order": "none", "formation_energy_with_spin_orbit_eV_per_atom": -0.302, "band_gap_with_spin_orbit_eV": 0.0, "states_at_fermi_level_with_spin_orbit_per_eV_per_atom": 0.29, "dimensions_of_bonding": 3, "is_polar": false, "nearest_neighbours_Å": {"Pd–Zn": 2.56, "Au–Zn": 2.67}, "neighbours": {"Pd": "9 Zn (3 at 2.56 and 6 at 2.71 Å) and 2 Pd at 2.80 Å", "Au": "9 Zn (6 at 2.67 and 3 at 2.77 Å) and 2 Au at 2.80 Å", "Zn1": "2 Pd at 2.56 Å, 2 Au at 2.67 Å and 8 Zn (2 at 2.73, 2 at 2.80 and 4 at 2.91 Å) [anticuboctahedron]", "Zn2": "4 Pd at 2.71 Å, 8 Zn (2 at 2.73, 2 at 2.80 and 4 at 2.91 Å) and 1 Au at 2.77 Å"}, "lowest_mixture_of_other_formulas": [{"formula": "PdZn3", "space_group": "I4/mmm", "share_of_atoms": 0.667, "formation_energy_eV_per_atom": -0.376, "structure_is_from": "the Materials Project"}, {"formula": "AuZn", "space_group": "P2_13", "share_of_atoms": 0.222, "formation_energy_eV_per_atom": -0.232, "structure_is_by_analogy": true}, {"formula": "PdZn", "space_group": "P4/mmm", "share_of_atoms": 0.111, "formation_energy_eV_per_atom": -0.596, "structure_is_from": "the Materials Project"}], "energy_above_that_mixture_meV_per_atom": 70}, "notes_on_the_results": {"notes": ["The AuZn in the mixture lies 10 meV per atom below a measured form, which is in space group Pm-3m (COD 1510322).", "No lower state came from starting with parallel spins."]}, "run_times": {"relaxation_and_ground_state": ["The learned potential PET-MAD, first guess at the structure, which DFT may not use (9 atoms): 11 s on 4 vCPUs (AMD EPYC).", "r²SCAN single point, 5 runs (9 atoms): from 9 s (325 k-points, light settings) to 23 s (882 k-points) on 4 vCPUs (AMD EPYC), summing to 74 s.", "r²SCAN relaxation (9 atoms, 325 k-points, 6 steps): 24 s on 4 vCPUs (AMD EPYC).", "r²SCAN relaxation (9 atoms, 882 k-points, 5 steps): 13 s on 16 vCPUs (Intel Xeon).", "r²SCAN single point with band energies (9 atoms, 378 k-points, bands at 164 k-points): 40 s on 4 vCPUs (AMD EPYC).", "r²SCAN single point with density of states (9 atoms, 160 k-points, 1,280-point k-mesh for the density of states): 20 s on 4 vCPUs (AMD EPYC).", "r²SCAN+SOC single point with density of states (9 atoms, 160 k-points, 1,280-point k-mesh for the density of states): 25 s on 16 vCPUs (AMD EPYC).", "Together these used 21 vCPU-minutes."]}}